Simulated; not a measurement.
{"formula": "ScHfNi4Ga2", "space_group": "P-6m2", "property": "optical response and colour of a metal", "method": {"name": "r²SCAN", "program": "dft", "known_error": "In our tests on 21 metals, its reflectance near 633 nm missed the measured one by 4 percentage points in the median, but by 19 to 28 in copper, TiN and AuAl₂, and in an earlier test by 38 in VN."}, "notes": ["The spectrum is that of independent particles, without local fields or spin–orbit coupling. The free electrons' damping isn't calculated, but taken as 0.1 eV. The transitions between bands are smeared by 0.1 eV, and their lifetimes, which would smooth peaks and dips, are left out.", "A reflectance is a flat surface's at normal incidence, and the colour is that of its mirror reflection in daylight. They and ε are means over polarisations. The film is free-standing and has that mean ε, and the sunlight is AM1.5G. The sphere is far smaller than the wavelength, and a value for a range is a mean over photon energy.", "The lowest plasmon is taken as the first energy at which ε₁ rises through zero with an ε₂ under 2, or under 5 if that zero is sharp. The strongest peak of energy loss can lie far higher. Over 8 eV ε₁ often grazes zero, so the plasmon can be many eV wide, and another zero could have counted. Its energy hasn't been tested against measurement."], "structure": {"cell": {"a": 4.04, "c": 8.031}, "sites": [["Sc", "1a", 0, 0, 0], ["Hf", "1d", "1/3", "2/3", 0.5], ["Ni", "2g", 0, 0, 0.3378], ["Ni", "2h", "1/3", "2/3", 0.1707], ["Ga", "2i", "2/3", "1/3", 0.246]], "relaxed_in": "r²SCAN", "starting_structure": "a calculated one from the Open Quantum Materials Database"}, "values": {"unscreened_plasma_energy_of_free_electrons_eV": 4.45, "least_unscreened_plasma_energy_over_polarisations_eV": 3.15, "polarisation_of_plasmon_and_onset": "across c", "lowest_plasmon_eV": 14.45, "interband_onset_eV": null, "reflectance_percent": {"450 nm": 44, "550 nm": 43, "633 nm": 50, "650 nm": 52}, "permittivity_at_633_nm": {"ε1": -0.97, "ε2": 13}, "interband_ε2": {"0.5 eV": 66, "0.75 eV": 29, "1 eV": 24, "1.25 eV": 20, "1.5 eV": 21, "2 eV": 12, "3 eV": 13, "5 eV": 9.2}, "plasmonic_quality_−ε1/ε2_at_633_nm": 0.08, "colour_CIELAB": {"L*": 73, "a*": 4, "b*": 0, "C*": 4}, "sunlight_absorbed_by_an_opaque_piece_percent": 44, "daylight_through_a_10_nm_film_percent": 34, "width_of_hyperbolic_range_eV": 0.0, "absorption_of_a_small_sphere_in_water_um2_per_um3": {"400 to 700 nm": 18, "700 to 1350 nm": 5.9}, "mean_interband_ε2_from_800_to_2500_nm": 27}, "ground_state": {"method": "r²SCAN", "program": "dft", "energy_above_hull_meV_per_atom": 10, "magnetic_order": "none"}, "notes_on_the_results": {"notes": ["The free electrons' plasma energy is 4.45 eV (5.0 across c and 3.2 along c). The plasmon is given for light polarised across c, where the crystal conducts best. That polarisation's ε₁ first rises through zero at 2.15 eV, but with an ε₂ of 10 that is too damped to count as a plasmon. The lowest zero that is sharp, or has little loss, is the plasmon at 14.45 eV.", "For light polarised across c, the ε₂ of the transitions between bands is already over 1 at 0.3 eV, the lowest energy that is looked at, so no onset is given. A clear window, in which it stays under 1 just above the plasmon, is looked for only where the plasmon lies under 5 eV.", "At 633 nm, by axis, ε is −3.8 + 11i across c and 4.7 + 16i along c. Depending on the polarisation, it reflects 52% across c and 46% along c, a contrast of 6 points.", "The absorption of a small sphere of it in water has no strong, clear peak between 0.5 and 5 eV, but rises to 54 μm² per μm³ by 5 eV. The sphere's plasmon needs ε₁ near −3.5 and a small ε₂.", "From 0.84 eV to 2.14 eV, ε₁ is negative for one polarisation and positive for another, and that is the widest of several such stretches. But to count as hyperbolic it has to be larger in size than ε₂ in both, and no such range is 0.05 eV wide. Within that stretch it comes nearest at 1.16 eV, where ε is −17 + 21i across c and 11 + 20i along c."]}, "run_times": {"this_property": ["r²SCAN single point with independent-particle optics (8 atoms, 726 k-points, 135 bands, k·p interpolation between the k-points): 97 s on 4 vCPUs (AMD EPYC)."]}}